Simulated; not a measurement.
{"formula": "ScMg3", "space_group": "Pm-3m", "property": "relaxed structure and formation energy", "method": {"name": "r²SCAN", "program": "dft", "known_error": "On alloys and other crystals with few anions or none in our tests, it missed measured formation enthalpies by 0.05 eV per atom and volumes by 1.5% on average. Its competing phases and elements may have used any of our builds. Put on one zero, their energies agreed within 0.13 meV per atom in nine of ten, but about one magnetic run in fifty ended in another state."}, "notes": ["A learned potential took the relaxation's first steps, and DFT finished it. No distortion of lower symmetry was looked for, except any that an order of spins or orbitals brings, so the crystal may be unstable against one.", "The hull is built from a list of measured and predicted phases of these elements, in the same method. Most of those were relaxed by a learned potential and then loosely by DFT, which in a few left the potential's cell as it was.", "In our tests the cohesive energies of 22 transition metals missed by 0.4 eV per atom on average, and a compound carries its elements' errors in proportion.", "The states at the Fermi level are averaged over about 0.1 eV.", "The formation energy is relative to hcp Sc (ferromagnetic in r²SCAN, unlike the real metal; the moments lower that metal by about 40 meV per Sc atom) and hcp Mg.", "The relaxed crystal is itself among the listed phases, one from the Materials Project."], "caution": "Some of these results are doubtful; see the notes after them.", "structure": {"cell": {"a": 4.507}, "sites": [["Sc", "1a", 0, 0, 0], ["Mg", "3c", 0, 0.5, 0.5]], "relaxed_in": "r²SCAN", "before_relaxation": {"source": "a calculated one from the Materials Project", "space_group": "Pm-3m", "cell": {"a": 4.513}, "sites": [["Sc", "1a", 0, 0, 0], ["Mg", "3c", 0, 0.5, 0.5]]}}, "values": {"formation_energy_eV_per_atom": -0.032, "energy_above_hull_meV_per_atom": 0, "cohesive_energy_eV_per_atom": 2.32, "band_gap_eV": 0.0, "states_at_fermi_level_per_eV_per_atom": 0.97, "unenhanced_sommerfeld_coefficient_mJ_per_K2_per_mol_of_atoms": 2.29, "density_g_per_cm3": 2.14, "volume_Å3_per_atom": 22.89, "magnetic_order": "antiferromagnetic", "kind_of_order_is_decided_in_this_method": true, "net_moment_μB_per_formula_unit": 0.0, "dimensions_of_bonding": 3, "is_polar": false, "nearest_neighbours_Å": {"Sc–Mg": 3.19}, "neighbours": {"Sc": "12 Mg at 3.19 Å [cuboctahedron]", "Mg": "4 Sc at 3.19 Å and 8 Mg at 3.19 Å [cuboctahedron]"}, "lowest_mixture_of_other_formulas": [{"formula": "Sc3Mg5", "space_group": "Cmmm", "share_of_atoms": 0.5, "formation_energy_eV_per_atom": -0.033, "structure_is_from": "Alexandria"}, {"formula": "ScMg7", "space_group": "I4/mmm", "share_of_atoms": 0.5, "formation_energy_eV_per_atom": -0.017, "structure_is_from": "Alexandria"}], "energy_above_that_mixture_meV_per_atom": -7}, "notes_on_the_results": {"notes": ["Another structure of this formula, one from the Materials Project in space group P6_3/mmc, lies 1 meV per atom below the crystal, which counts as a tie, and has nearly the same volume.", "Only some starts reach its moments, and DFT often gives such a metal moments that the real one lacks, so this one's may not be real."]}, "run_times": {"relaxation_and_ground_state": ["r²SCAN single point, 10 runs: from 3 s (4 atoms, 5×5×5 k-mesh, spin-polarised) to 10 s (8 atoms, 11×11×11 k-mesh, spin-polarised) on 4 vCPUs, summing to 53 s.", "r²SCAN relaxation, 4 runs (4 atoms): from 6 s (500 k-points, 2 steps) to 23 s (2,662 k-points, 4 steps) on 4 vCPUs, summing to 44 s.", "r²SCAN single point with band energies (8 atoms, 11×11×11 k-mesh, bands at 68 k-points, spin-polarised): 16 s on 4 vCPUs (AMD EPYC).", "Together these used 7.5 vCPU-minutes."]}}